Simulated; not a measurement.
{"formula": "Na2ThPuN4", "space_group": "P2/m", "property": "relaxed structure and formation energy", "method": {"name": "r²SCAN", "program": "dft", "known_error": "On compounds of Pa to Cm in our tests, with or without rVV10, it missed over 50 measured formation enthalpies by 0.07 to 0.08 eV per atom and 147 volumes by 2.2% on average."}, "notes": ["A learned potential took the relaxation's first steps, and DFT finished it. No distortion of lower symmetry was looked for, except any that an order of spins or orbitals brings, so the crystal may be unstable against one.", "The values with spin–orbit coupling rest on a further run, with no atom moved and the spins started along c. All the others leave it out. With Pa to Cm we haven't tested the coupling's effect on the formation energy against measurement, and it can differ much between functionals and between programs.", "The hull is built from a list of measured and predicted phases of these elements, in the same method. Most of those were relaxed by a learned potential and then loosely by DFT, which in a few left the potential's cell as it was.", "In our tests the cohesive energies of Th to Cm missed by up to 1 eV per atom.", "The density takes Pu's mass number as 244.", "A label such as Na1 counts that element's sites, in the structure's order.", "The formation energy is relative to bcc Na, fcc Th, distorted δ-Pu (not its usual form, antiferromagnetic in r²SCAN, unlike the real metal) and N₂ molecules.", "Our list of phases has no other structure of this formula, so none was compared.", "A partly filled 5f shell has several states in r²SCAN, and a calculation can end in one that is up to 0.1 eV per atom above the lowest, with another gap and another ranking of the magnetic orders.", "The moments on plutonium are the spins alone, without the orbital moment, which opposes the spin and is usually as large or larger. The real moments on plutonium, and their order, may be quite different, or they may vanish.", "Thorium and plutonium have no stable isotopes, so this crystal is radioactive.", "r²SCAN can choose the wrong magnetic order, or give one to a crystal that really has none."], "structure": {"cell": {"a": 5.959, "b": 3.604, "c": 6.134, "beta": 109.14}, "sites": [["Na", "1a", 0, 0, 0], ["Na", "1f", 0, 0.5, 0.5], ["Th", "1e", 0.5, 0.5, 0], ["Pu", "1g", 0.5, 0, 0.5], ["N", "2m", 0.3184, 0, 0.7289], ["N", "2n", 0.3066, 0.5, 0.2782]], "relaxed_in": "r²SCAN", "before_relaxation": {"source": "a calculated one from the Alexandria database", "space_group": "P2/m", "cell": {"a": 6.043, "b": 3.595, "c": 6.184, "beta": 109.87}, "sites": [["Na", "1a", 0, 0, 0], ["Na", "1f", 0, 0.5, 0.5], ["Th", "1e", 0.5, 0.5, 0], ["Pu", "1g", 0.5, 0, 0.5], ["N", "2m", 0.3198, 0, 0.7325], ["N", "2n", 0.3117, 0.5, 0.2834]]}}, "values": {"formation_energy_eV_per_atom": -0.99, "energy_above_hull_meV_per_atom": 65, "cohesive_energy_eV_per_atom": 4.8, "band_gap_eV": 0.48, "gap_is_direct": false, "least_direct_gap_eV": 0.55, "density_g_per_cm3": 7.71, "volume_Å3_per_atom": 15.56, "magnetic_order": "antiferromagnetic", "kind_of_order_is_decided_in_this_method": true, "net_moment_μB_per_formula_unit": 0.0, "formation_energy_with_spin_orbit_eV_per_atom": -1.039, "band_gap_with_spin_orbit_eV": 0.46, "dimensions_of_bonding": 3, "is_polar": false, "nearest_neighbours_Å": {"Pu–N": 2.03, "Th–N": 2.35, "Na–N": 2.61}, "neighbours": {"Na1": "6 N (4 at 2.73 and 2 at 2.90 Å) [NaN₆ octahedron, angles 83 to 97°]", "Na2": "6 N (2 at 2.61 and 4 at 2.66 Å) [NaN₆ octahedron, angles 77 to 103°]", "Th": "6 N (2 at 2.35 and 4 at 2.45 Å), 6 Na (4 at 3.48 and 2 at 3.51 Å), 4 Pu at 3.56 Å and 2 Th at 3.60 Å", "Pu": "6 N (2 at 2.03 and 4 at 2.32 Å, the nearest two 180° apart), 6 Na (4 at 3.48 and 2 at 3.51 Å), 4 Th at 3.56 Å and 2 Pu at 3.60 Å [PuN₆ octahedron, uneven bonds, angles 78 to 102°]", "N1": "1 Pu at 2.03 Å, 2 Th at 2.45 Å and 3 Na (2 at 2.66 and 1 at 2.90 Å)", "N2": "2 Pu at 2.32 Å, 1 Th at 2.35 Å and 3 Na (1 at 2.61 and 2 at 2.73 Å)"}, "shortest_distances_of_other_pairs_Å": {"Na–Na": 3.56}, "lowest_mixture_of_other_formulas": [{"formula": "NaPuN2", "space_group": "R-3m", "share_of_atoms": 0.375, "formation_energy_eV_per_atom": -0.955, "structure_is_from": "Alexandria"}, {"formula": "NaTh2N3", "space_group": "Immm", "share_of_atoms": 0.375, "formation_energy_eV_per_atom": -1.504, "structure_is_from": "our own calculations"}, {"formula": "Na2PuN2", "space_group": "R-3m", "share_of_atoms": 0.156, "formation_energy_eV_per_atom": -0.767, "structure_is_from": "Alexandria"}, {"formula": "NaN2", "space_group": "P4/mmm", "share_of_atoms": 0.094, "formation_energy_eV_per_atom": -0.142, "structure_is_from": "OQMD"}], "energy_above_that_mixture_meV_per_atom": 65}, "notes_on_the_results": {"notes": ["Through its 6 N, Na1 shares edges with 6 Na, 4 Th and 2 Pu, and corners with 6 Pu. Through its 6 N, Na2 shares edges with 6 Na, 2 Th and 4 Pu, and corners with 6 Th. Through its 6 N, Th shares edges with 6 Na, 2 Th and 4 Pu, and corners with 6 Na. Through its 6 N, Pu shares edges with 6 Na, 4 Th and 2 Pu, and corners with 6 Na.", "Its gap is called direct or indirect in the zone of the magnetic cell, which is twice as large as the crystal's primitive cell and folds its bands. r²SCAN puts the filled 5f levels of plutonium too high and the empty ones too low, so the real gap may be much wider than r²SCAN's.", "Spin–orbit coupling changes the gap by at most a third, and on average narrows the direct gaps by under a third of the least one, so the bands are taken not to be inverted by it."]}, "run_times": {"relaxation_and_ground_state": ["The learned potential PET-OMat, first guess at the structure, which DFT may not use (8 atoms): 9 s on 4 vCPUs (AMD EPYC).", "r²SCAN single point, 17 runs: from 8 s (8 atoms, 96 k-points, light settings) to 1.8 min (8 atoms, 300 k-points, spin-polarised) on 4 vCPUs (Intel Xeon), summing to 17 min.", "r²SCAN single point, 18 runs (spin-polarised): from 30 s (8 atoms, 80 k-points) to 3.3 min (32 atoms, 30 k-points, light settings) on 16 vCPUs (Intel Xeon), summing to 21 min.", "r²SCAN relaxation (8 atoms, 144 k-points, spin-polarised, 10 steps): 82 s on 16 vCPUs (Intel Xeon).", "r²SCAN single point with band energies, 3 runs (16 atoms, spin-polarised): from 31 s (60 k-points, bands at 17 k-points) to 90 s (150 k-points, bands at 53 k-points) on 16 vCPUs (Intel Xeon), summing to 3.4 min.", "r²SCAN+SOC single point with band energies, 2 runs (16 atoms, 60 k-points): 1.8 min (bands at 17 k-points) and 19 min (with a search for the band edges over many further k-points) on 16 vCPUs.", "Together these used 14 vCPU-hours."]}}